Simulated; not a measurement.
{"formula": "K3GaS3", "space_group": "P2_1/c", "property": "refractive index and optical absorption", "method": {"name": "r²SCAN+rVV10 by independent particles, moved to HSE06's gap, without excitons, local fields, phonons or spin–orbit coupling", "program": "dft", "known_error": "In our tests on 54 crystals with direct gaps over 1.2 eV, it missed the refractive index measured below the gap by 3% on average, while Abbe numbers were about a quarter too high, and absorption near the edge was often only half the measured."}, "notes": ["The remaining notes are on the crystal's structure and ground state.", "The gap in r²SCAN+rVV10 is typically 20 to 30% too narrow, by our tests."], "values": {"refractive_index_at_long_wavelengths": 1.92, "electronic_permittivity": 3.7, "refractive_index_at_589_nm": 1.99, "refractive_index_at_589_nm_by_polarisation": {"at 52° from a": 1.97, "along b": 1.98, "at 14° from c": 2.01}, "birefringence_at_long_wavelengths": 0.032, "birefringence_at_589_nm": 0.036, "abbe_number": 21, "onset_of_direct_absorption_at_1_per_μm_eV": 4.19, "onset_above_band_gap_eV": 0.18, "onset_of_direct_absorption_at_10_per_μm_eV": 4.66, "direct_absorption_at_589_nm_per_μm": 0, "efficiency_of_an_ideal_solar_cell_0.5_μm_thick_by_direct_absorption_percent": 0.0}, "structure": {"cell": {"a": 7.695, "b": 12.374, "c": 10.015, "beta": 127.35}, "sites": [["K", "4e", 0.1224, 0.1234, 0.4752], ["K", "4e", 0.1586, 0.093, 0.8909], ["K", "4e", 0.3625, 0.6864, 0.5746], ["Ga", "4e", 0.4359, 0.0618, 0.3357], ["S", "4e", 0.1535, 0.1786, 0.1894], ["S", "4e", 0.3448, 0.6075, 0.8767], ["S", "4e", 0.3725, 0.5504, 0.2652]], "relaxed_in": "r²SCAN+rVV10", "starting_structure": "a calculated one from the Materials Project"}, "ground_state": {"method": "r²SCAN+rVV10", "program": "dft", "energy_above_hull_meV_per_atom": 0, "magnetic_order": "none"}, "notes_on_the_results": {"notes": ["Every transition is moved up by 0.59 eV, which makes the least direct gap 4.12 eV, as in HSE06. The band gap in HSE06 is 4.01 eV, and without phonons nothing is absorbed between the two.", "The transition across r²SCAN+rVV10's least direct gap, at Γ, is allowed: its Kane energy 2|p|²/m is 1.13 eV, as a mean over polarisations. Another strong transition lies only 0.08 eV higher, and isn't counted.", "Some polarisation reaches 1 per μm at 4.15 eV, and at 4.23 eV all of them do, a spread of 0.09 eV. The first polarisation lies at 50° from c and the last at 15° from a, 62° apart.", "Up to 11 eV, the mean ε₂, smoothed, has a peak of 8.0 at 7.4 eV.", "The onsets share the error of HSE06's gap. In our tests on crystals other than halides to which it gave 4 to 6 eV, HSE06 missed 14 measured band gaps by 0.4 eV on average, nearly always too narrow, and 28 edges of absorption by as much, either way."]}, "run_times": {"this_property": ["HSE06 single point with band energies (28 atoms, 8 k-points, bands at 5 k-points): 49 s on 32 vCPUs (AMD EPYC).", "r²SCAN+rVV10 single point with independent-particle optics, 2 runs (28 atoms, 36 k-points): 27 s (1 k-point for the optics, 67 empty bands) and 8.9 min (135 empty bands) on 16 vCPUs (AMD EPYC).", "Together these used 2.9 vCPU-hours."]}}